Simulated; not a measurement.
{"formula": "HgGa2S4", "space_group": "I-4", "property": "electric field gradients and quadrupole couplings", "method": {"name": "r²SCAN", "program": "dft", "known_error": "These runs use's own PAW data, which differ from the ground state's."}, "notes": ["The gradients are for atoms at rest. Vzz is the tensor's principal value of largest size. A coupling is the size of eQVzz/h, for the isotope's tabulated quadrupole moment Q (Stone, IAEA, INDC(NDS)-0833, 2021). A site's number counts its element's sites in the structure's order.", "Spin–orbit coupling is left out, which can move the gradients at and beside Hg. In our tests it moved some heavy elements' by next to nothing, and Bi's in Bi₂Se₃ by over half.", "We haven't compared a gradient at Hg with measurement, so the known error doesn't cover it.", "The remaining notes are on the crystal's structure and ground state.", "The gap in r²SCAN is typically 20 to 30% too narrow, by our tests."], "caution": "The crystal's structure or ground state is in some doubt; see the notes after the results.", "values": {"sites": {"Hg": {"Vzz_1e21_V_per_m2": 8.28, "asymmetry": 0.0, "Vzz_axis": "along c", "isotope": "201Hg", "quadrupole_coupling_size_MHz": 77.5, "highest_NQR_line_MHz": 38.7}, "Ga1": {"Vzz_1e21_V_per_m2": -1.17, "asymmetry": 0.0, "isotope": "69Ga", "quadrupole_coupling_size_MHz": 4.82, "highest_NQR_line_MHz": 2.41}, "Ga2": {"Vzz_1e21_V_per_m2": 1.26, "asymmetry": 0.0, "isotope": "69Ga", "quadrupole_coupling_size_MHz": 5.2, "highest_NQR_line_MHz": 2.6}, "S": {"Vzz_1e21_V_per_m2": -9.28, "asymmetry": 0.39, "isotope": "33S", "quadrupole_coupling_size_MHz": 15.6, "highest_NQR_line_MHz": 7.98}}}, "structure": {"cell": {"a": 5.588, "c": 10.26}, "sites": [["Hg", "2a", 0, 0, 0], ["Ga", "2b", 0, 0, 0.5], ["Ga", "2c", 0, 0.5, 0.25], ["S", "8g", 0.2306, 0.2269, 0.6365]], "relaxed_in": "r²SCAN", "starting_structure": "a measured one from the Crystallography Open Database"}, "ground_state": {"method": "r²SCAN", "program": "dft", "energy_above_hull_meV_per_atom": 0, "magnetic_order": "none"}, "notes_on_the_results": {"notes": ["The remaining notes are on the crystal's structure and ground state.", "Learned potentials relaxed some other structures of this formula and put them higher, and DFT didn't calculate them, so one may still be lower."]}, "run_times": {"this_property": ["r²SCAN single point with electric field gradients (7 atoms, 245 k-points): 16 s on 4 vCPUs (Intel Xeon)."]}}